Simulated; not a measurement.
{"formula": "SrGe6N8", "space_group": "Imm2", "property": "relaxed structure and formation energy", "method": {"name": "r²SCAN", "program": "dft", "known_error": "On compounds other than oxides and halides in our tests, it missed measured formation enthalpies by 0.06 eV per atom and volumes by 1.6% on average. Its competing phases and elements may have used any of our builds. Put on one zero, their energies agreed within 0.13 meV per atom in nine of ten, but about one magnetic run in fifty ended in another state."}, "notes": ["A learned potential took the relaxation's first steps, and DFT finished it. No distortion of lower symmetry was looked for, except any that an order of spins or orbitals brings, so the crystal may be unstable against one.", "The hull is built from a list of measured and predicted phases of these elements, in the same method. Most of those were relaxed by a learned potential and then loosely by DFT, which in a few left the potential's cell as it was.", "A label such as Ge1 counts that element's sites, in the structure's order.", "The formation energy is relative to fcc Sr (ferromagnetic in r²SCAN, unlike the real metal; the moments lower that metal by about 8 meV per Sr atom), diamond Ge and N₂ molecules.", "Our list of phases has no other structure of this formula, so none was compared.", "The gap in r²SCAN is typically 20 to 30% too narrow, by our tests."], "structure": {"cell": {"a": 8.277, "b": 9.698, "c": 5.081}, "sites": [["Sr", "2a", 0, 0, 0], ["Ge", "4d", 0, 0.3754, 0.4875], ["Ge", "8e", 0.2054, 0.3406, -0.0003], ["N", "4c", 0.1989, 0, 0.5889], ["N", "4d", 0, 0.3088, 0.1457], ["N", "8e", 0.1871, 0.3096, 0.6407]], "relaxed_in": "r²SCAN", "before_relaxation": {"source": "a guess, made by putting other elements into another crystal's structure, and relaxing or resizing it with learned potentials", "space_group": "Imm2", "cell": {"a": 8.307, "b": 9.675, "c": 5.084}, "sites": [["Sr", "2a", 0, 0, 0], ["Ge", "4d", 0, 0.3743, 0.4986], ["Ge", "8e", 0.204, 0.3401, 0.0109], ["N", "4c", 0.2011, 0, 0.5989], ["N", "4d", 0, 0.307, 0.1575], ["N", "8e", 0.1852, 0.3083, 0.653]]}}, "values": {"formation_energy_eV_per_atom": -0.326, "energy_above_hull_meV_per_atom": 0, "cohesive_energy_eV_per_atom": 4.55, "band_gap_eV": 3.42, "gap_is_direct": false, "least_direct_gap_eV": 3.73, "density_g_per_cm3": 5.17, "volume_Å3_per_atom": 13.6, "magnetic_order": "none", "dimensions_of_bonding": 3, "is_polar": true, "nearest_neighbours_Å": {"Ge–N": 1.79, "Sr–N": 2.66}, "neighbours": {"Sr": "10 N (2 at 2.66 and 8 at 3.09 to 3.41 Å, the nearest two 76° apart) [4 more N at 3.84 Å]", "Ge1": "3 N at 1.85 Å and 1 Ge at 2.42 Å [GeN₃, with angles of 106 and 114°]", "Ge2": "4 N (1 at 1.79, 2 at 1.85 and 1 at 1.88 Å) [GeN₄ tetrahedron, angles 99 to 116°]", "N1": "2 Ge at 1.79 Å (119° apart) and 2 Sr at 2.66 and 3.41 Å", "N2": "3 Ge (1 at 1.85 and 2 at 1.88 Å) and 1 Sr at 3.09 Å", "N3": "3 Ge at 1.85 Å and 1 Sr at 3.26 Å"}, "shortest_distances_of_other_pairs_Å": {"Sr–Ge": 3.72}, "lowest_mixture_of_other_formulas": [{"formula": "Ge3N4", "space_group": "P6_3/m", "share_of_atoms": 0.7, "formation_energy_eV_per_atom": -0.164, "structure_is_from": "the Materials Project"}, {"formula": "SrGeN2", "space_group": "C2/c", "share_of_atoms": 0.267, "formation_energy_eV_per_atom": -0.735, "structure_is_from": "Alexandria"}, {"formula": "Ge", "share_of_atoms": 0.033}], "energy_above_that_mixture_meV_per_atom": -15}, "notes_on_the_results": {"notes": ["Through its 10 N, Sr shares edges with 2 Sr and 8 Ge, and corners with 10 Ge. Through its 3 N, Ge1 shares corners with 3 Sr and 6 Ge (Ge–N–Ge 108 to 121°). Through its 4 N, Ge2 shares edges with 2 Sr, and corners with 1 Sr and 7 Ge (Ge–N–Ge 108 to 129°).", "The relaxed crystal is itself among the listed phases, one built by analogy with a form of SrSi₆N₈.", "No moments survive from a start with parallel spins.", "The band gap is indirect, from the zone-boundary point k = (0.5, 0.5, 0) to a point near k = (0, 1, 0.18). The least direct gap lies at a point near k = (0, 1, 0.24). Here k is in the reciprocal axes of the conventional cell."]}, "run_times": {"relaxation_and_ground_state": ["The learned potential PET-MAD, first guess at the structure, which DFT may not use (15 atoms): 15 s on 4 vCPUs (Intel Xeon).", "r²SCAN single point, 2 runs (15 atoms): 18 s (45 k-points, spin-polarised) and 22 s (192 k-points) on 4 vCPUs (AMD EPYC).", "r²SCAN relaxation (15 atoms, 45 k-points, 7 steps): 23 s on 4 vCPUs (AMD EPYC).", "r²SCAN single point with band energies (15 atoms, 45 k-points, bands at 72 k-points): 12 s on 16 vCPUs (AMD EPYC).", "r²SCAN single point with band energies, 2 runs (15 atoms, 45 k-points): 16 s (bands at 15 k-points) and 19 s (bands at 30 k-points) on 4 vCPUs (AMD EPYC).", "Together these used 11 vCPU-minutes."]}}